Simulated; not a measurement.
{"formula": "MgFeSi2O6", "space_group": "C2/c", "property": "shifts of the vibrations at Γ with pressure", "method": {"name": "harmonic modes at Γ, from force constants by displacements in r²SCAN+U, in cells with 2% less and more volume, with the shape and atoms relaxed, in the same magnetic order", "program": "The DFT code, with our own scripts for the modes and their slopes", "known_error": "We haven't tested a magnet's slopes against measurement, but in 14 insulators without moments, half of 62 measured slopes, all under 10 cm⁻¹ per GPa, were met within 0.4."}, "notes": ["A Grüneisen parameter is −d ln ν/d ln V, and a slope is that times the frequency over the bulk modulus, both at zero pressure and 0 K.", "In our tests, two codes' Grüneisen parameters differed by up to 0.15 for lines above 170 cm⁻¹, and mostly by up to 0.4 for those from 90 to 150, and none under 90 was compared. For a line near 90 cm⁻¹ that pressure softens fast, they were −5.9 and −4.4.", "Polar modes are taken at their transverse frequencies.", "The cell's angles change too, so the axes' changes needn't add up to the volume's.", "Wavevectors q are in the reciprocal axes of the conventional cell.", "The remaining notes are on the crystal's structure and ground state.", "In our tests on oxides, the gap in r²SCAN with a U missed measured ones by 0.5 eV on average, and was about as often too wide as too narrow.", "r²SCAN+U can choose the wrong magnetic order, or give one to a crystal that really has none."], "caution": "Some of these results are doubtful; see the notes after them.", "values": {"highest_mode_slope_cm-1_per_GPa": 7.3, "highest_mode_gruneisen_parameter": 0.82, "least_gruneisen_parameter_of_modes_from_50_cm-1": -0.3, "modes": [{"frequency_cm-1": 110, "symmetry": "Ag", "allowed_in": "Raman", "gruneisen_parameter": -0.1, "slope_cm-1_per_GPa": -0.1, "kinetic_energy_and_motion": "O 71%, Si 26%"}, {"frequency_cm-1": 123, "symmetry": "Bg", "allowed_in": "Raman", "gruneisen_parameter": 0.8, "slope_cm-1_per_GPa": 0.9, "kinetic_energy_and_motion": "Fe 38%, O 33%, Si 26%"}, {"frequency_cm-1": 135, "symmetry": "Bg", "allowed_in": "Raman", "gruneisen_parameter": -0.3, "slope_cm-1_per_GPa": -0.3, "kinetic_energy_and_motion": "O 66%, Fe 23%"}, {"frequency_cm-1": 145, "symmetry": "Bu", "allowed_in": "infrared", "gruneisen_parameter": 1.3, "slope_cm-1_per_GPa": 1.6, "kinetic_energy_and_motion": "O 71%, Fe 18%"}, {"frequency_cm-1": 169, "symmetry": "Bg", "allowed_in": "Raman", "gruneisen_parameter": -0.2, "slope_cm-1_per_GPa": -0.3, "kinetic_energy_and_motion": "O 37%, Mg 34%, Fe 28%"}, {"frequency_cm-1": 179, "symmetry": "Bu", "allowed_in": "infrared", "gruneisen_parameter": 0.36, "slope_cm-1_per_GPa": 0.5, "kinetic_energy_and_motion": "Fe 50%, O 28%"}, {"frequency_cm-1": 180, "symmetry": "Ag", "allowed_in": "Raman", "gruneisen_parameter": 1.46, "slope_cm-1_per_GPa": 2.2, "kinetic_energy_and_motion": "Fe 66%, O 22%"}, {"frequency_cm-1": 187, "symmetry": "Au", "allowed_in": "infrared", "gruneisen_parameter": 1.07, "slope_cm-1_per_GPa": 1.7, "kinetic_energy_and_motion": "O 55%, Fe 31%"}, {"frequency_cm-1": 189, "symmetry": "Ag", "allowed_in": "Raman", "gruneisen_parameter": 1.37, "slope_cm-1_per_GPa": 2.2, "kinetic_energy_and_motion": "O 36%, Mg 34%, Si 26%"}, {"frequency_cm-1": 201, "symmetry": "Bg", "allowed_in": "Raman", "gruneisen_parameter": 3.41, "slope_cm-1_per_GPa": 5.7, "kinetic_energy_and_motion": "O 37%, Fe 34%"}, {"frequency_cm-1": 233, "symmetry": "Bu", "allowed_in": "infrared", "gruneisen_parameter": 0.95, "slope_cm-1_per_GPa": 1.9, "kinetic_energy_and_motion": "Fe 44%, O 39%"}, {"frequency_cm-1": 249, "symmetry": "Ag", "allowed_in": "Raman", "gruneisen_parameter": 1.65, "slope_cm-1_per_GPa": 3.4, "kinetic_energy_and_motion": "O 57%, Si 26%, Fe 17%"}, {"frequency_cm-1": 253, "symmetry": "Bg", "allowed_in": "Raman", "gruneisen_parameter": 0.58, "slope_cm-1_per_GPa": 1.2, "kinetic_energy_and_motion": "Fe 52%, Mg 26%"}, {"frequency_cm-1": 253, "symmetry": "Bu", "allowed_in": "infrared", "gruneisen_parameter": 1.61, "slope_cm-1_per_GPa": 3.4, "kinetic_energy_and_motion": "O 81%"}, {"frequency_cm-1": 264, "symmetry": "Au", "allowed_in": "infrared", "gruneisen_parameter": 2.42, "slope_cm-1_per_GPa": 5.3, "kinetic_energy_and_motion": "Mg 46%, Fe 30%, O 22%"}, {"frequency_cm-1": 275, "symmetry": "Au", "allowed_in": "infrared", "gruneisen_parameter": 2.41, "slope_cm-1_per_GPa": 5.5, "kinetic_energy_and_motion": "O 54%, Mg 22%"}, {"frequency_cm-1": 289, "symmetry": "Ag", "allowed_in": "Raman", "gruneisen_parameter": 1.01, "slope_cm-1_per_GPa": 2.4, "kinetic_energy_and_motion": "O 59%, Mg 25%"}, {"frequency_cm-1": 289, "symmetry": "Bu", "allowed_in": "infrared", "gruneisen_parameter": 0.09, "slope_cm-1_per_GPa": 0.2, "kinetic_energy_and_motion": "Mg 56%, O 25%, Fe 18%"}, {"frequency_cm-1": 307, "symmetry": "Bg", "allowed_in": "Raman", "gruneisen_parameter": 1.15, "slope_cm-1_per_GPa": 2.9, "kinetic_energy_and_motion": "O 70%, Mg 20%"}, {"frequency_cm-1": 314, "symmetry": "Ag", "allowed_in": "Raman", "gruneisen_parameter": 1.62, "slope_cm-1_per_GPa": 4.2, "kinetic_energy_and_motion": "O 76%, Mg 19%"}, {"frequency_cm-1": 318, "symmetry": "Bg", "allowed_in": "Raman", "gruneisen_parameter": 0.78, "slope_cm-1_per_GPa": 2.1, "kinetic_energy_and_motion": "O 61%, Mg 23%"}, {"frequency_cm-1": 319, "symmetry": "Bu", "allowed_in": "infrared", "gruneisen_parameter": 1.52, "slope_cm-1_per_GPa": 4.1, "kinetic_energy_and_motion": "O 75%"}, {"frequency_cm-1": 333, "symmetry": "Au", "allowed_in": "infrared", "gruneisen_parameter": 1.32, "slope_cm-1_per_GPa": 3.7, "kinetic_energy_and_motion": "O 82%"}, {"frequency_cm-1": 343, "symmetry": "Bg", "allowed_in": "Raman", "gruneisen_parameter": 1.09, "slope_cm-1_per_GPa": 3.1, "kinetic_energy_and_motion": "O 82%, Mg 16%"}, {"frequency_cm-1": 353, "symmetry": "Ag", "allowed_in": "Raman", "gruneisen_parameter": 1.56, "slope_cm-1_per_GPa": 4.6, "kinetic_energy_and_motion": "O 88%"}, {"frequency_cm-1": 377, "symmetry": "Bu", "allowed_in": "infrared", "gruneisen_parameter": 0.07, "slope_cm-1_per_GPa": 0.2, "kinetic_energy_and_motion": "O 42%, Mg 40%, Si 18%"}, {"frequency_cm-1": 383, "symmetry": "Au", "allowed_in": "infrared", "gruneisen_parameter": 0.21, "slope_cm-1_per_GPa": 0.7, "kinetic_energy_and_motion": "O 70%, Si 26%"}, {"frequency_cm-1": 400, "symmetry": "Ag", "allowed_in": "Raman", "gruneisen_parameter": 0.74, "slope_cm-1_per_GPa": 2.5, "kinetic_energy_and_motion": "O 82%"}, {"frequency_cm-1": 408, "symmetry": "Au", "allowed_in": "infrared", "gruneisen_parameter": 0.81, "slope_cm-1_per_GPa": 2.8, "kinetic_energy_and_motion": "O 95%"}, {"frequency_cm-1": 418, "symmetry": "Bu", "allowed_in": "infrared", "gruneisen_parameter": 0.72, "slope_cm-1_per_GPa": 2.5, "kinetic_energy_and_motion": "O 85%"}, {"frequency_cm-1": 445, "symmetry": "Bg", "allowed_in": "Raman", "gruneisen_parameter": 0.4, "slope_cm-1_per_GPa": 1.5, "kinetic_energy_and_motion": "O 65%, Si 21%"}, {"frequency_cm-1": 462, "symmetry": "Au", "allowed_in": "infrared", "gruneisen_parameter": 0.38, "slope_cm-1_per_GPa": 1.5, "kinetic_energy_and_motion": "O 70%, Si 26%"}, {"frequency_cm-1": 462, "symmetry": "Bg", "allowed_in": "Raman", "gruneisen_parameter": 0.22, "slope_cm-1_per_GPa": 0.8, "kinetic_energy_and_motion": "O 33%, Si 32%, Mg 30%"}, {"frequency_cm-1": 481, "symmetry": "Au", "allowed_in": "infrared", "gruneisen_parameter": 0.28, "slope_cm-1_per_GPa": 1.1, "kinetic_energy_and_motion": "O 72%, Si 26%"}, {"frequency_cm-1": 483, "symmetry": "Bu", "allowed_in": "infrared", "gruneisen_parameter": 0.13, "slope_cm-1_per_GPa": 0.5, "kinetic_energy_and_motion": "O 61%, Si 32%"}, {"frequency_cm-1": 491, "symmetry": "Ag", "allowed_in": "Raman", "gruneisen_parameter": -0.02, "slope_cm-1_per_GPa": -0.1, "kinetic_energy_and_motion": "O 74%, Si 25%"}, {"frequency_cm-1": 496, "symmetry": "Bg", "allowed_in": "Raman", "gruneisen_parameter": 0.51, "slope_cm-1_per_GPa": 2.1, "kinetic_energy_and_motion": "O 97%"}, {"frequency_cm-1": 520, "symmetry": "Bu", "allowed_in": "infrared", "gruneisen_parameter": 0.0, "slope_cm-1_per_GPa": 0.0, "kinetic_energy_and_motion": "O 47%, Mg 28%, Si 23%"}, {"frequency_cm-1": 521, "symmetry": "Au", "allowed_in": "infrared", "gruneisen_parameter": 0.46, "slope_cm-1_per_GPa": 2.0, "kinetic_energy_and_motion": "O 90%"}, {"frequency_cm-1": 549, "symmetry": "Ag", "allowed_in": "Raman", "gruneisen_parameter": 0.45, "slope_cm-1_per_GPa": 2.1, "kinetic_energy_and_motion": "O 59%, Si 39%"}, {"frequency_cm-1": 556, "symmetry": "Bg", "allowed_in": "Raman", "gruneisen_parameter": 0.14, "slope_cm-1_per_GPa": 0.7, "kinetic_energy_and_motion": "O 66%, Si 19%"}, {"frequency_cm-1": 616, "symmetry": "Bu", "allowed_in": "infrared", "gruneisen_parameter": 0.55, "slope_cm-1_per_GPa": 2.8, "kinetic_energy_and_motion": "O 58%, Si 38%"}, {"frequency_cm-1": 656, "symmetry": "Ag", "allowed_in": "Raman", "gruneisen_parameter": 0.64, "slope_cm-1_per_GPa": 3.5, "kinetic_energy_and_motion": "O 70%, Si 26%"}, {"frequency_cm-1": 726, "symmetry": "Bg", "allowed_in": "Raman", "gruneisen_parameter": 0.26, "slope_cm-1_per_GPa": 1.6, "kinetic_energy_and_motion": "Si 82%, O 17%; stretches Si–O"}, {"frequency_cm-1": 744, "symmetry": "Au", "allowed_in": "infrared", "gruneisen_parameter": 0.32, "slope_cm-1_per_GPa": 2.0, "kinetic_energy_and_motion": "Si 80%, O 19%; stretches Si–O"}, {"frequency_cm-1": 872, "symmetry": "Bg", "allowed_in": "Raman", "gruneisen_parameter": 0.96, "slope_cm-1_per_GPa": 7.0, "kinetic_energy_and_motion": "O 77%, Si 23%; stretches Si–O"}, {"frequency_cm-1": 891, "symmetry": "Au", "allowed_in": "infrared", "gruneisen_parameter": 0.99, "slope_cm-1_per_GPa": 7.4, "kinetic_energy_and_motion": "O 78%, Si 22%; stretches Si–O"}, {"frequency_cm-1": 933, "symmetry": "Bu", "allowed_in": "infrared", "gruneisen_parameter": 0.48, "slope_cm-1_per_GPa": 3.7, "kinetic_energy_and_motion": "O 77%, Si 23%; stretches Si–O"}, {"frequency_cm-1": 935, "symmetry": "Ag", "allowed_in": "Raman", "gruneisen_parameter": 0.35, "slope_cm-1_per_GPa": 2.7, "kinetic_energy_and_motion": "O 78%, Si 22%; stretches Si–O"}, {"frequency_cm-1": 945, "symmetry": "Bu", "allowed_in": "infrared", "gruneisen_parameter": 0.68, "slope_cm-1_per_GPa": 5.3, "kinetic_energy_and_motion": "O 67%, Si 32%; stretches Si–O"}, {"frequency_cm-1": 996, "symmetry": "Ag", "allowed_in": "Raman", "gruneisen_parameter": 0.8, "slope_cm-1_per_GPa": 6.6, "kinetic_energy_and_motion": "O 61%, Si 39%; stretches Si–O"}, {"frequency_cm-1": 999, "symmetry": "Au", "allowed_in": "infrared", "gruneisen_parameter": 0.3, "slope_cm-1_per_GPa": 2.5, "kinetic_energy_and_motion": "O 89%; stretches Si–O"}, {"frequency_cm-1": 1005, "symmetry": "Bg", "allowed_in": "Raman", "gruneisen_parameter": 0.45, "slope_cm-1_per_GPa": 3.8, "kinetic_energy_and_motion": "O 76%, Si 24%; stretches Si–O"}, {"frequency_cm-1": 1026, "symmetry": "Bu", "allowed_in": "infrared", "gruneisen_parameter": 0.84, "slope_cm-1_per_GPa": 7.2, "kinetic_energy_and_motion": "O 60%, Si 40%; stretches Si–O"}, {"frequency_cm-1": 1027, "symmetry": "Bg", "allowed_in": "Raman", "gruneisen_parameter": 0.76, "slope_cm-1_per_GPa": 6.5, "kinetic_energy_and_motion": "O 71%, Si 29%; stretches Si–O"}, {"frequency_cm-1": 1028, "symmetry": "Ag", "allowed_in": "Raman", "gruneisen_parameter": 0.86, "slope_cm-1_per_GPa": 7.4, "kinetic_energy_and_motion": "O 68%, Si 32%; stretches Si–O"}, {"frequency_cm-1": 1058, "symmetry": "Au", "allowed_in": "infrared", "gruneisen_parameter": 0.82, "slope_cm-1_per_GPa": 7.3, "kinetic_energy_and_motion": "O 61%, Si 39%; stretches Si–O"}], "bulk_modulus_GPa": 120, "percent_change_of_axes_for_1_percent_of_volume": {"a": 0.27, "b": 0.47, "c": 0.32}}, "structure": {"cell": {"a": 10.073, "b": 8.881, "c": 5.358, "beta": 112.02}, "sites": [["Mg", "4e", 0, 0.2385, 0.25], ["Fe", "4e", 0, 0.5969, 0.25], ["Si", "8f", 0.2063, 0.0883, 0.6959], ["O", "8f", 0.1184, 0.2418, 0.6494], ["O", "8f", 0.121, 0.404, 0.1765], ["O", "8f", 0.1523, 0.0288, 0.3779]], "relaxed_in": "r²SCAN+U (U = 2.5 eV on Fe)", "starting_structure": "a calculated one from the Alexandria database"}, "ground_state": {"method": "r²SCAN+U", "program": "dft", "energy_above_hull_meV_per_atom": 32, "magnetic_order": "antiferromagnetic"}, "notes_on_the_results": {"notes": ["Its harmonic spectrum, by frozen waves, has a mode of 67i cm⁻¹ at the zone-boundary point q = (1, 0, 0), so the crystal may distort at 0 K, and all of this is for the undistorted structure.", "The remaining notes are on the crystal's structure and ground state.", "The crystal lies 32 meV per atom above another structure of this formula, one from the Materials Project in space group Pbca."]}, "run_times": {"this_property": ["r²SCAN+U relaxation in a fixed cell, 7 runs (40 atoms, 96 k-points, spin-polarised): from 58 s (2 steps) to 1.8 min (6 steps) on 16 vCPUs (AMD EPYC), summing to 9.5 min.", "r²SCAN+U finite-difference Γ-point phonons with their ground state, 3 runs (40 atoms, 45 k-points, spin-polarised): 13 to 46 min each on 16 vCPUs, summing to 1.7 h.", "Together these used 29 vCPU-hours."]}}